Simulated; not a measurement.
{"material": "amorphous SiO₂/largely crystalline HfO₂ with an oxide layer of Dy, at 10.9×10¹⁴ cations/cm²", "family": "thinner and thicker dipole layers between amorphous silica and largely crystalline hafnia", "design": {"dopant": "Dy", "codopant": null, "share": 50, "cations": 12}, "added_cations_1e14_per_cm2": {"Dy": 10.88}, "method": "Learned potentials made this structure. NEP89 quenched the two films, and PET-MAD relaxed them, and then, with every mass set to 25 u, melted the middle of the stack at 5000 K, held it at 3200 K for 4.5 ps, cooled it to 1400 K in 9 ps and then to 100 K, and relaxed it. r²SCAN in our DFT code at 500 eV (PAW, Γ point, dipole correction) then relaxed it for up to 12 steps, towards 0.12 eV/Å. Atoms tagged 0 stayed where the potentials put them, and those tagged 2 moved as one body. The undoped stacks' and crystalline oxides' values were calculated beforehand in our DFT code, with the same PAW files. A threshold shift is the vacuum step of a blank, which is the same stack with a layer of HfO₂, less this stack's. The learned potential is poor for open 4f shells, so it melted Y in place of Dy, and only the DFT relaxation tells the two apart. There Dy is trivalent, with its 4f electrons held in the core, so their levels are left out of the gap. The blank's layer has as many cations as this one. What HSE06 adds to the blank is taken from a blank with eight. No cell was tested for whether bonds still join the silica to the hafnia.", "check_against_measurements": "At this dose the method failed its check. With La, Al and Y, mean shifts from the blank were 0.37 V off, where predicting no shift gives 0.29, though the three came out in the measured order. From the stack with no layer, which wasn't the check's zero, they were 0.20 V off. The measured values were interpolated or scaled from other doses, and the other elements and quantities are unchecked at this one. Measured with Dy alone, in other stacks: about −0.25 V from a 1 nm cap, of which an unknown share reached the interface (Van Elshocht et al., Journal of Vacuum Science and Technology B 27, 209, 2009).", "limits": "There is no silicon channel, gate metal or fixed charge, and the layer was put at the interface by hand. The potentials have no explicit long-range electrostatics. PET-MAD's energies favour large dipoles more than r²SCAN's do, so it probably exaggerates differences between layers. The slab's free faces can set its gap. The melt's height is fixed by an assumed volume for each oxide, which the added thickness mostly repeats.", "note": "This is one small glass. Its step scatters from glass to glass by 0.6 to 1.2 V, depending on the layer, so only the mean of many is a prediction. A state's shares are as our DFT code divides it among the atoms, and another division would give other shares.", "caution": "Some of these results are doubtful; see the notes after them.", "zero_of_the_shifts": "The blank only adds HfO₂ to HfO₂, which should shift nothing, yet its vacuum step lies 0.41 ± 0.05 V from that of the stack with no layer, for an unknown cause. So the zero of these shifts is unsure by about that much, and those from the blank were mostly more negative than the measured ones.", "threshold_shift_of_all_cells_V": {"mean": -0.648, "standard_error": 0.07, "cells": 127, "mean_from_the_stack_with_no_layer": -0.243}, "r2SCAN": {"vacuum_step_hafnia_less_silica_eV": 0.258, "slab_gap_eV": 3.934, "highest_filled_state_shares": {"O": 0.94, "Si": 0.0, "Hf": 0.02, "Dy": 0.04}, "lowest_empty_state_shares": {"O": 0.66, "Si": 0.33, "Hf": 0.0, "Dy": 0.01}, "threshold_shift_V": -1.822, "largest_force_left_eV_per_angstrom": 0.479, "dopants": {"Dy": {"effective_coordination_number": 5.08, "oxygen_bond_angstrom": 2.257, "share_of_its_oxygens_on_Si": 0.43, "share_of_its_oxygens_on_Hf": 0.4}}, "Si_O_Si_bridges": 42, "oxygens_on_one_Si": 12, "O_O_bonds": 0}, "structure_from_the_learned_potentials": {"cell_angstrom": [10.5, 10.5, 31.0], "elements": "O O O O O O Si O O O O O Si Si O O Si O O Si O O Si Si O O O Si O Si Si O O O O O Si O O O Si O O Si Si Si O Si Si Si Si Si O O Si Si O O O O O Si O O Si O O O O O O O Hf O Hf Hf O Hf Hf Hf O Hf O O O O O O O Hf Hf O Hf Hf O O O O Hf O O O Hf O O O O Hf O O O O O Hf O O O Hf Hf Hf O Hf O O O Hf Hf O O O O O O O O O O Hf Hf O O O Hf O O O Dy Dy Dy O O O Dy O O Dy O O Dy O O O O O Dy O O Dy Dy Dy O Dy O Dy", "tags": "110111010000111101000011111101010110011010100010111110011111100110000001211121212222122121212111212211212112111221112111122221221122122221211122111111111111111111111111111111", "positions_angstrom": [[9.726, 4.652, 10.177], [5.146, 1.854, 13.402], [5.738, 10.232, 6.532], [5.271, 3.402, 11.293], [2.956, 2.909, 12.452], [6.551, 2.167, 15.687], [6.43, 6.566, 7.76], [1.572, 4.786, 11.207], [1.25, 0.537, 7.645], [0.655, 1.933, 5.525], [3.642, 8.702, 6.97], [6.142, 5.999, 9.282], [5.148, 1.734, 14.997], [5.234, 6.978, 10.258], [10.065, 1.251, 9.356], [4.33, 1.043, 11.016], [0.728, 7.141, 8.161], [2.241, 1.845, 9.67], [9.621, 7.134, 5.614], [8.644, 1.46, 8.499], [10.139, 5.967, 7.919], [3.02, 0.403, 5.852], [5.987, 4.714, 11.887], [9.724, 7.9, 12.576], [5.918, 8.299, 10.935], [8.705, 2.958, 12.048], [10.176, 8.198, 14.131], [2.037, 4.266, 12.694], [0.461, 9.756, 5.419], [1.144, 8.751, 14.717], [0.999, 1.764, 8.682], [7.374, 4.853, 11.1], [2.16, 6.698, 7.509], [0.81, 6.948, 9.786], [7.997, 2.642, 9.48], [4.944, 6.432, 7.046], [1.363, 0.512, 6.028], [5.866, 8.514, 13.625], [8.123, 7.892, 12.417], [7.773, 0.113, 8.273], [3.274, 0.591, 9.89], [8.379, 9.39, 6.103], [3.762, 5.318, 16.126], [7.14, 9.61, 7.16], [4.124, 10.233, 6.909], [3.674, 7.267, 7.681], [6.148, 4.686, 13.498], [10.28, 2.947, 6.509], [0.331, 5.704, 10.762], [6.782, 8.823, 12.244], [1.393, 9.897, 12.069], [8.466, 3.739, 10.658], [6.789, 8.995, 16.21], [0.056, 8.493, 7.566], [9.87, 8.713, 6.113], [4.379, 2.3, 12.042], [10.41, 9.154, 11.726], [10.251, 6.467, 12.088], [4.387, 8.028, 15.646], [1.086, 10.2, 15.518], [0.883, 0.799, 12.668], [9.252, 5.818, 6.562], [8.962, 2.128, 7.047], [5.016, 6.021, 11.568], [5.554, 9.028, 15.163], [9.746, 4.379, 5.918], [3.961, 7.389, 9.276], [6.796, 8.162, 7.823], [7.65, 5.815, 6.968], [4.055, 0.388, 8.403], [0.745, 3.134, 7.825], [2.345, 9.957, 10.707], [5.195, 6.636, 24.05], [8.736, 4.136, 21.626], [5.192, 0.386, 20.179], [8.754, 5.584, 20.154], [5.195, 2.752, 25.524], [7.001, 8.295, 21.377], [3.445, 4.048, 25.154], [1.714, 0.294, 20.205], [1.695, 2.752, 25.526], [6.946, 9.299, 25.151], [10.445, 0.269, 23.765], [6.945, 2.798, 23.569], [6.981, 1.767, 19.882], [5.198, 8.004, 25.522], [5.195, 10.444, 25.576], [1.694, 1.63, 21.914], [3.443, 2.797, 23.569], [1.669, 5.647, 20.144], [3.445, 9.298, 25.151], [8.653, 9.447, 21.677], [6.943, 4.048, 25.154], [0.011, 3.018, 21.499], [5.201, 6.891, 21.75], [3.52, 4.444, 19.655], [3.445, 0.27, 23.762], [4.95, 0.488, 18.077], [8.693, 6.634, 24.052], [10.449, 8.048, 23.565], [1.722, 6.878, 21.898], [8.709, 1.641, 21.901], [10.446, 9.296, 25.153], [6.914, 4.521, 19.922], [3.446, 5.52, 23.765], [9.853, 3.634, 15.994], [1.628, 9.382, 21.651], [1.695, 6.634, 24.049], [1.641, 5.497, 17.938], [6.985, 9.778, 19.675], [5.258, 6.309, 18.132], [8.696, 8.003, 25.523], [8.695, 10.445, 25.581], [6.914, 3.102, 21.425], [1.766, 4.189, 21.619], [3.256, 7.036, 19.802], [10.446, 2.796, 23.572], [8.664, 0.442, 20.243], [10.399, 8.252, 21.45], [3.45, 3.034, 21.39], [7.203, 7.023, 19.793], [5.196, 1.385, 24.051], [3.446, 8.047, 23.567], [1.695, 5.194, 25.577], [5.195, 5.194, 25.578], [5.246, 5.675, 20.072], [1.695, 1.384, 24.053], [8.696, 2.753, 25.526], [0.037, 4.277, 19.845], [5.137, 4.162, 21.62], [8.692, 5.194, 25.58], [6.944, 5.52, 23.764], [8.941, 0.809, 17.971], [6.949, 8.049, 23.566], [1.695, 8.002, 25.52], [6.948, 0.272, 23.763], [1.696, 10.443, 25.579], [3.453, 8.272, 21.449], [10.444, 4.048, 25.156], [10.298, 9.65, 19.83], [8.885, 5.215, 18.134], [8.701, 6.896, 21.911], [8.697, 1.385, 24.055], [10.443, 5.52, 23.766], [3.864, 2.314, 15.784], [4.953, 0.073, 15.278], [7.32, 6.804, 17.348], [0.619, 2.061, 14.834], [10.333, 9.559, 17.561], [10.474, 1.689, 19.937], [8.052, 5.685, 15.571], [5.157, 1.642, 21.839], [10.177, 5.972, 16.374], [10.476, 6.865, 19.981], [9.106, 1.588, 14.341], [3.274, 7.038, 17.396], [7.249, 10.326, 12.154], [1.505, 2.269, 17.12], [8.081, 3.655, 14.589], [3.505, 9.754, 20.091], [1.509, 7.663, 15.863], [2.023, 8.986, 13.316], [1.811, 10.0, 18.258], [3.288, 1.751, 19.813], [10.018, 3.001, 18.062], [9.3, 7.781, 17.218], [2.89, 5.447, 13.343], [6.895, 0.472, 17.267], [4.542, 6.104, 14.299], [9.119, 0.892, 12.346], [0.836, 3.816, 13.653], [3.062, 0.503, 16.929], [5.316, 9.396, 21.641], [3.096, 3.815, 17.471]]}, "structure_after_r2SCAN": {"cell_angstrom": [10.5, 10.5, 31.0], "elements": "O O O O O O Si O O O O O Si Si O O Si O O Si O O Si Si O O O Si O Si Si O O O O O Si O O O Si O O Si Si Si O Si Si Si Si Si O O Si Si O O O O O Si O O Si O O O O O O O Hf O Hf Hf O Hf Hf Hf O Hf O O O O O O O Hf Hf O Hf Hf O O O O Hf O O O Hf O O O O Hf O O O O O Hf O O O Hf Hf Hf O Hf O O O Hf Hf O O O O O O O O O O Hf Hf O O O Hf O O O Dy Dy Dy O O O Dy O O Dy O O Dy O O O O O Dy O O Dy Dy Dy O Dy O Dy", "tags": "110111010000111101000011111101010110011010100010111110011111100110000001211121212222122121212111212211212112111221112111122221221122122221211122111111111111111111111111111111", "positions_angstrom": [[9.585, 4.63, 10.037], [5.368, 1.773, 13.198], [5.738, 10.232, 6.532], [5.056, 3.439, 11.191], [2.937, 2.766, 12.609], [7.112, 1.91, 15.308], [6.43, 6.566, 7.76], [1.466, 4.388, 10.923], [1.25, 0.537, 7.645], [0.655, 1.933, 5.525], [3.642, 8.702, 6.97], [6.142, 5.999, 9.282], [5.65, 1.506, 14.754], [5.242, 6.993, 10.217], [10.059, 1.254, 9.359], [4.27, 0.972, 11.021], [0.728, 7.141, 8.161], [2.217, 1.774, 9.694], [9.621, 7.134, 5.614], [8.644, 1.46, 8.499], [10.139, 5.967, 7.919], [3.02, 0.403, 5.852], [5.858, 4.676, 11.87], [9.858, 7.711, 12.369], [6.016, 8.291, 10.793], [8.832, 2.773, 11.889], [10.337, 8.124, 13.866], [1.921, 4.123, 12.5], [0.461, 9.756, 5.419], [1.377, 8.503, 14.38], [0.999, 1.764, 8.682], [7.293, 4.685, 11.152], [2.16, 6.698, 7.509], [0.868, 6.824, 9.755], [7.918, 2.603, 9.421], [4.944, 6.432, 7.046], [1.363, 0.512, 6.028], [6.063, 8.286, 13.407], [8.272, 7.708, 12.127], [7.773, 0.113, 8.273], [3.28, 0.53, 9.843], [8.379, 9.39, 6.103], [3.65, 5.346, 15.566], [7.14, 9.61, 7.16], [4.124, 10.233, 6.909], [3.674, 7.267, 7.681], [5.869, 4.732, 13.459], [10.28, 2.947, 6.509], [0.336, 5.511, 10.619], [6.971, 8.695, 12.072], [1.574, 9.581, 11.772], [8.414, 3.658, 10.612], [7.247, 8.6, 15.903], [0.056, 8.493, 7.566], [9.87, 8.713, 6.113], [4.367, 2.244, 12.022], [10.567, 8.91, 11.437], [10.373, 6.235, 12.002], [4.688, 7.92, 15.524], [1.374, 9.929, 15.167], [1.182, 0.52, 12.34], [9.252, 5.818, 6.562], [8.962, 2.128, 7.047], [4.966, 6.043, 11.488], [5.94, 8.774, 14.984], [9.746, 4.379, 5.918], [3.961, 7.389, 9.276], [6.796, 8.162, 7.823], [7.65, 5.815, 6.968], [4.055, 0.388, 8.403], [0.745, 3.134, 7.825], [2.465, 9.707, 10.392], [5.672, 5.8, 23.577], [9.189, 3.326, 21.151], [5.827, -0.475, 19.766], [9.181, 4.808, 19.688], [5.671, 1.916, 25.05], [7.496, 7.46, 20.934], [3.922, 3.212, 24.68], [2.157, -0.531, 19.797], [2.172, 1.917, 25.052], [7.423, 8.463, 24.678], [10.922, -0.567, 23.292], [7.422, 1.962, 23.096], [7.53, 0.96, 19.384], [5.674, 7.168, 25.048], [5.672, 9.608, 25.102], [2.213, 0.805, 21.438], [3.92, 1.961, 23.095], [2.128, 4.911, 19.735], [3.922, 8.463, 24.678], [9.174, 8.635, 21.229], [7.42, 3.212, 24.68], [0.472, 2.244, 21.051], [5.671, 6.071, 21.317], [3.893, 3.705, 19.261], [3.922, -0.566, 23.288], [5.568, -0.134, 17.767], [9.17, 5.798, 23.578], [10.925, 7.213, 23.092], [2.204, 6.08, 21.448], [9.185, 0.827, 21.437], [10.922, 8.46, 24.679], [7.366, 3.695, 19.455], [3.923, 4.685, 23.291], [10.286, 3.051, 15.699], [2.118, 8.567, 21.225], [2.171, 5.798, 23.576], [2.053, 5.121, 17.622], [7.527, 8.932, 19.317], [5.474, 5.194, 17.574], [9.172, 7.167, 25.049], [9.171, 9.609, 25.107], [7.377, 2.295, 20.946], [2.215, 3.375, 21.195], [3.771, 6.345, 19.39], [10.923, 1.96, 23.098], [9.188, -0.361, 19.798], [10.882, 7.464, 21.012], [3.863, 2.226, 20.863], [7.508, 6.199, 19.3], [5.673, 0.549, 23.577], [3.923, 7.212, 23.093], [2.172, 4.358, 25.103], [5.671, 4.358, 25.105], [5.693, 4.865, 19.613], [2.172, 0.548, 23.58], [9.173, 1.918, 25.053], [0.491, 3.557, 19.424], [5.576, 3.337, 21.11], [9.168, 4.358, 25.106], [7.42, 4.684, 23.29], [9.488, 0.114, 17.552], [7.425, 7.213, 23.092], [2.171, 7.167, 25.047], [7.424, -0.564, 23.29], [2.173, 9.608, 25.105], [3.972, 7.524, 21.03], [10.921, 3.212, 24.682], [10.84, 8.882, 19.364], [9.292, 4.565, 17.692], [9.123, 6.083, 21.43], [9.174, 0.55, 23.581], [10.92, 4.685, 23.292], [4.472, 2.043, 15.689], [5.557, -0.134, 15.004], [7.746, 6.109, 16.882], [1.105, 1.682, 14.472], [10.822, 8.867, 17.089], [10.98, 0.914, 19.509], [8.659, 5.236, 15.125], [5.623, 0.843, 21.31], [10.69, 5.391, 16.043], [10.902, 6.103, 19.572], [9.572, 1.166, 13.992], [3.495, 6.873, 17.15], [7.493, 10.18, 12.013], [2.034, 1.998, 16.736], [8.696, 3.262, 14.226], [4.03, 9.065, 19.706], [1.716, 7.378, 15.493], [2.249, 8.631, 12.955], [2.412, 9.138, 17.75], [3.511, 1.032, 19.166], [10.566, 2.306, 17.665], [9.672, 7.128, 16.898], [2.609, 5.477, 12.949], [7.444, 0.162, 16.821], [4.303, 6.295, 13.84], [9.408, 0.677, 12.001], [0.689, 3.64, 13.416], [3.56, 0.361, 17.058], [5.83, 8.571, 21.25], [3.768, 3.75, 16.944]]}, "notes_on_the_results": {"known_limit": "Where our DFT code holds a lanthanide's 4f shell in the core, it uses pslibrary's PAW files with an added f projector. That projector was set by agreement with VASP, so a repeat in VASP isn't wholly independent. "}, "run_times": ["melt and quench of 2 cells with the learned potential PET-MAD, 64 runs (174 atoms): 2,479 to 5,408 s each on 4 vCPUs (AMD EPYC, Intel Xeon).", "r²SCAN relaxation in our DFT code, 127 runs (174 atoms): 151 to 1,354 s each on 16 vCPUs (AMD EPYC, Intel Xeon).", "HSE06 single point in our DFT code, 4 runs (174 atoms): 646 to 1,273 s each on 16 vCPUs (AMD EPYC, Intel Xeon)."]}